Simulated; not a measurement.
{"material": "amorphous SiO₂/largely crystalline HfO₂ with an oxide layer of 75% Lu and 25% Sc", "family": "dipole layers between amorphous silica and largely crystalline hafnia", "design": {"dopant": "Sc", "codopant": "Lu", "share": 75}, "added_cations_1e14_per_cm2": {"Lu": 5.44, "Sc": 1.81}, "method": "Learned potentials made this structure. NEP89 quenched the two films, and PET-MAD relaxed them, and then, with every mass set to 25 u, melted the middle of the stack at 5000 K, held it at 3200 K for 4.5 ps, cooled it to 1400 K in 9 ps and then to 100 K, and relaxed it. r²SCAN at 500 eV (PAW, Γ point, dipole correction) then relaxed it for up to 12 steps, towards 0.12 eV/Å. Atoms tagged 0 stayed where the potentials put them, and those tagged 2 moved as one body. The undoped stacks' and crystalline oxides' values were calculated beforehand in the DFT code, with the same PAW files. A threshold shift is the vacuum step of a blank, which is the same stack with a layer of HfO₂, less this stack's.", "check_against_measurements": "This method missed its check: for six elements, differences between mean shifts were 0.32 V off, where 0.25 was allowed and predicting no change gives 0.44. That supports a large change's direction, and not its size. The other quantities are unchecked. No measured shift was compared for Lu. Measured with Sc alone, in other stacks: −0.05 V for a whole film of its oxide, with fixed charge taken out (Adachi et al., ECS Transactions 11(4), 157, 2007).", "limits": "There is no silicon channel, gate metal or fixed charge, and the layer was put at the interface by hand. The potentials have no explicit long-range electrostatics. PET-MAD's energies favour large dipoles more than r²SCAN's do, so it probably exaggerates differences between layers. The slab's free faces can set its gap. The melt's height is fixed by an assumed volume for each oxide, which the added thickness mostly repeats.", "note": "This is one small glass. Its step scatters from glass to glass by 0.6 to 1.2 V, depending on the layer, so only the mean of many is a prediction. A state's shares are as the DFT code divides it among the atoms, and another division would give other shares.", "zero_of_the_shifts": "The blank only adds HfO₂ to HfO₂, which should shift nothing, yet its vacuum step lies 0.26 ± 0.05 V from that of the stack with no layer, for an unknown cause. So the zero of these shifts is unsure by about that much, and those from the blank were mostly more negative than the measured ones. This layer's mean shift is negative from the blank and positive from the stack with no layer, so the calculation doesn't show which way it moves a threshold.", "threshold_shift_of_all_cells_V": {"mean": -0.256, "standard_error": 0.078, "cells": 124, "mean_from_the_stack_with_no_layer": 0.012}, "r2SCAN": {"vacuum_step_hafnia_less_silica_eV": -2.087, "slab_gap_eV": 3.814, "highest_filled_state_shares": {"Si": 0.02, "O": 0.88, "Hf": 0.0, "Lu": 0.1, "Sc": 0.0}, "lowest_empty_state_shares": {"Si": 0.0, "O": 0.4, "Hf": 0.6, "Lu": 0.0, "Sc": 0.0}, "threshold_shift_V": 0.714, "largest_force_left_eV_per_angstrom": 0.099, "dopants": {"Lu": {"effective_coordination_number": 5.08, "oxygen_bond_angstrom": 2.19, "share_of_its_oxygens_on_Si": 0.43, "share_of_its_oxygens_on_Hf": 0.52}, "Sc": {"effective_coordination_number": 4.57, "oxygen_bond_angstrom": 2.077, "share_of_its_oxygens_on_Si": 0.2, "share_of_its_oxygens_on_Hf": 0.7}}, "Si_O_Si_bridges": 43, "oxygens_on_one_Si": 10, "O_O_bonds": 0}, "structure_from_the_learned_potentials": {"cell_angstrom": [10.5, 10.5, 29.0], "elements": "Si Si Si O Si O Si O O O O Si Si Si Si O O Si O Si Si O O Si O Si O O Si O O Si O Si O Si Si O Si Si Si O O O O O O O O Si O O O O Si O O O O O O O O O O O O O O O O O O Hf Hf O O O O O O O O O Hf O O O O O O O O Hf O O O Hf O Hf O O Hf O Hf Hf Hf O O O Hf O O Hf Hf O O Hf O O Hf Hf O O O Hf Hf O O Hf Hf O Hf O O O O Hf Hf O O Hf O O O Lu O Sc O O O O O O Sc O Lu Lu O Lu O Lu Lu O", "tags": "10111100011101110101110110100110100001000111000001010100100100000101011121111211211122212221211122121122112222222211222211212111121121211212122111111111111111111111", "positions_angstrom": [[2.923, 7.715, 11.313], [4.583, 10.281, 6.186], [6.667, 4.0, 12.645], [9.31, 2.193, 12.097], [0.036, 8.706, 11.929], [8.46, 3.875, 10.089], [7.96, 3.932, 8.572], [3.571, 0.845, 5.428], [2.392, 4.998, 7.69], [4.404, 5.003, 15.843], [5.852, 6.784, 9.743], [8.886, 5.058, 11.071], [2.43, 1.911, 5.945], [3.79, 0.104, 11.158], [5.106, 2.425, 10.605], [2.936, 0.676, 9.892], [4.439, 0.126, 7.789], [2.894, 2.362, 12.581], [9.932, 1.533, 7.444], [10.487, 3.169, 12.522], [8.957, 0.69, 11.538], [5.402, 4.932, 12.95], [4.771, 2.489, 8.967], [0.391, 4.867, 14.877], [6.362, 3.16, 11.269], [3.667, 1.329, 8.591], [2.838, 6.854, 9.93], [2.744, 3.464, 5.517], [8.448, 7.494, 6.743], [9.669, 7.865, 12.964], [3.132, 3.16, 13.966], [3.612, 7.319, 6.473], [1.138, 4.551, 16.316], [7.721, 10.218, 6.004], [0.664, 5.128, 5.824], [2.115, 6.365, 8.522], [6.062, 6.389, 8.212], [7.506, 1.135, 15.524], [2.249, 4.91, 6.065], [8.604, 1.15, 8.298], [9.87, 1.815, 5.841], [3.819, 3.018, 11.41], [10.321, 8.462, 10.326], [8.827, 6.421, 10.25], [9.361, 3.34, 5.503], [0.924, 1.578, 5.376], [7.606, 2.42, 8.113], [9.434, 7.773, 8.021], [8.337, 8.736, 5.702], [9.943, 7.23, 9.408], [4.711, 6.505, 7.351], [5.24, 0.828, 10.969], [7.852, 10.403, 7.617], [7.679, 0.162, 12.327], [9.651, 4.77, 6.247], [9.295, 4.494, 7.819], [0.612, 6.186, 9.064], [6.132, 10.405, 5.659], [3.072, 6.178, 5.417], [10.231, 4.631, 11.834], [4.128, 8.732, 5.887], [7.008, 7.414, 7.437], [8.808, 6.131, 5.912], [6.715, 4.896, 8.201], [2.352, 7.602, 7.483], [10.27, 10.311, 12.007], [8.712, 0.802, 5.261], [1.629, 8.327, 12.036], [2.51, 1.845, 7.572], [8.863, 0.825, 9.881], [7.678, 5.271, 12.164], [1.392, 2.577, 12.067], [8.657, 1.629, 23.665], [3.644, 6.882, 19.484], [8.495, 10.406, 19.539], [4.72, 1.565, 15.883], [2.47, 9.328, 18.226], [8.627, 3.38, 21.711], [7.406, 8.488, 19.292], [9.75, 3.475, 18.081], [0.972, 8.615, 23.739], [4.412, 8.617, 20.133], [7.949, 9.0, 15.359], [9.764, 1.685, 20.055], [4.781, 5.117, 22.195], [8.66, 8.621, 23.675], [8.624, 10.368, 21.719], [4.263, 5.07, 20.064], [5.901, 3.37, 21.899], [3.411, 1.622, 23.677], [8.63, 6.879, 21.71], [4.667, 1.596, 20.155], [0.657, 6.874, 21.91], [3.517, 3.165, 19.603], [0.089, 8.886, 16.355], [9.871, 5.133, 20.068], [3.413, 8.612, 23.665], [7.371, 6.87, 23.292], [9.971, 1.663, 16.282], [10.037, 5.125, 22.196], [1.834, 3.722, 18.647], [7.11, 3.456, 16.825], [7.366, 3.375, 23.291], [3.378, 6.851, 21.717], [8.46, 6.844, 19.596], [3.59, 10.431, 19.579], [10.037, 8.62, 22.208], [3.372, 10.374, 21.721], [3.372, 3.362, 21.712], [3.411, 5.108, 23.671], [10.038, 1.623, 22.204], [0.97, 1.623, 23.734], [0.968, 5.123, 23.729], [7.368, 10.372, 23.299], [9.163, 10.351, 16.302], [5.052, 9.305, 15.557], [0.649, 3.373, 21.913], [2.122, 10.368, 23.309], [6.222, 8.618, 23.723], [0.65, 10.37, 21.925], [8.416, 3.398, 19.58], [5.914, 5.164, 17.184], [6.216, 5.121, 23.721], [4.687, 3.279, 17.954], [8.658, 5.129, 23.662], [0.454, 5.155, 18.186], [6.293, 1.578, 17.198], [7.615, 10.325, 17.643], [4.92, 0.036, 18.006], [2.12, 6.865, 23.302], [0.6, 8.515, 18.2], [9.914, 8.622, 20.016], [4.78, 1.622, 22.201], [7.345, 5.164, 19.106], [6.218, 1.628, 23.724], [2.172, 1.391, 19.508], [4.969, 6.849, 18.03], [4.789, 8.616, 22.199], [0.653, 1.852, 18.123], [5.896, 10.372, 21.915], [10.137, 10.457, 18.264], [2.121, 3.369, 23.3], [5.903, 6.867, 21.901], [7.33, 1.759, 19.168], [6.666, 7.939, 13.258], [8.321, 7.128, 14.41], [3.212, 0.736, 12.57], [3.667, 10.441, 16.416], [10.481, 3.385, 14.149], [2.145, 1.422, 16.817], [6.949, 6.566, 16.288], [7.349, 3.264, 13.846], [1.786, 6.713, 18.701], [3.762, 6.821, 12.356], [8.526, 2.995, 15.394], [1.456, 5.644, 14.0], [5.847, 6.766, 11.787], [6.61, 9.941, 13.991], [3.95, 9.009, 11.128], [6.294, 8.484, 17.135], [9.376, 5.341, 15.185], [3.276, 3.133, 16.194], [3.534, 5.368, 13.924], [9.749, 6.832, 18.026]]}, "structure_after_r2SCAN": {"cell_angstrom": [10.5, 10.5, 29.0], "elements": "Si Si Si O Si O Si O O O O Si Si Si Si O O Si O Si Si O O Si O Si O O Si O O Si O Si O Si Si O Si Si Si O O O O O O O O Si O O O O Si O O O O O O O O O O O O O O O O O O Hf Hf O O O O O O O O O Hf O O O O O O O O Hf O O O Hf O Hf O O Hf O Hf Hf Hf O O O Hf O O Hf Hf O O Hf O O Hf Hf O O O Hf Hf O O Hf Hf O Hf O O O O Hf Hf O O Hf O O O Lu O Sc O O O O O O Sc O Lu Lu O Lu O Lu Lu O", "tags": "10111100011101110101110110100110100001000111000001010100100100000101011121111211211122212221211122121122112222222211222211212111121121211212122111111111111111111111", "positions_angstrom": [[2.972, 7.71, 11.29], [4.583, 10.281, 6.186], [6.701, 3.971, 12.631], [9.316, 2.166, 12.06], [0.096, 8.706, 11.889], [8.461, 3.888, 10.086], [7.96, 3.932, 8.572], [3.571, 0.845, 5.428], [2.392, 4.998, 7.69], [4.473, 4.865, 15.781], [5.846, 6.789, 9.73], [8.916, 5.064, 11.054], [2.43, 1.911, 5.945], [3.819, 0.085, 11.13], [5.143, 2.411, 10.585], [2.943, 0.662, 9.886], [4.439, 0.126, 7.789], [2.902, 2.336, 12.506], [9.932, 1.533, 7.444], [10.522, 3.129, 12.421], [8.99, 0.659, 11.502], [5.426, 4.896, 12.911], [4.771, 2.489, 8.967], [0.474, 4.785, 14.757], [6.406, 3.132, 11.256], [3.667, 1.329, 8.591], [2.858, 6.831, 9.926], [2.744, 3.464, 5.517], [8.448, 7.494, 6.743], [9.75, 7.819, 12.9], [3.124, 3.126, 13.894], [3.612, 7.319, 6.473], [1.28, 4.414, 16.148], [7.721, 10.218, 6.004], [0.664, 5.128, 5.824], [2.115, 6.365, 8.522], [6.062, 6.389, 8.212], [7.589, 1.016, 15.394], [2.249, 4.91, 6.065], [8.604, 1.15, 8.298], [9.87, 1.815, 5.841], [3.859, 3.011, 11.384], [10.368, 8.487, 10.289], [8.845, 6.448, 10.272], [9.361, 3.34, 5.503], [0.924, 1.578, 5.376], [7.606, 2.42, 8.113], [9.434, 7.773, 8.021], [8.337, 8.736, 5.702], [9.955, 7.241, 9.404], [4.711, 6.505, 7.351], [5.266, 0.814, 10.949], [7.852, 10.403, 7.617], [7.711, 0.115, 12.27], [9.651, 4.77, 6.247], [9.295, 4.494, 7.819], [0.616, 6.188, 9.073], [6.132, 10.405, 5.659], [3.072, 6.178, 5.417], [10.272, 4.608, 11.776], [4.128, 8.732, 5.887], [7.008, 7.414, 7.437], [8.808, 6.131, 5.912], [6.715, 4.896, 8.201], [2.352, 7.602, 7.483], [10.309, 10.306, 12.004], [8.712, 0.802, 5.261], [1.692, 8.36, 12.004], [2.51, 1.845, 7.572], [8.895, 0.802, 9.862], [7.731, 5.245, 12.188], [1.418, 2.543, 11.936], [8.742, 1.452, 23.482], [3.738, 6.707, 19.315], [8.564, 10.266, 19.366], [4.802, 1.391, 15.706], [2.551, 9.181, 18.024], [8.712, 3.203, 21.528], [7.523, 8.327, 19.113], [9.851, 3.33, 17.893], [1.057, 8.438, 23.556], [4.485, 8.446, 19.958], [7.972, 8.862, 15.29], [9.867, 1.534, 19.871], [4.866, 4.94, 22.012], [8.746, 8.444, 23.492], [8.709, 10.191, 21.536], [4.363, 4.89, 19.876], [5.986, 3.194, 21.716], [3.496, 1.445, 23.494], [8.715, 6.702, 21.527], [4.75, 1.411, 19.982], [0.742, 6.696, 21.727], [3.608, 2.983, 19.431], [0.166, 8.747, 16.177], [9.977, 4.965, 19.888], [3.498, 8.435, 23.482], [7.456, 6.693, 23.108], [10.063, 1.515, 16.135], [10.122, 4.948, 22.014], [1.952, 3.549, 18.433], [7.244, 3.302, 16.785], [7.45, 3.198, 23.108], [3.463, 6.674, 21.534], [8.583, 6.691, 19.417], [3.67, 10.257, 19.398], [10.122, 8.443, 22.025], [3.456, 10.197, 21.538], [3.457, 3.184, 21.528], [3.496, 4.931, 23.488], [10.123, 1.446, 22.02], [1.055, 1.446, 23.551], [1.053, 4.946, 23.546], [7.454, 10.195, 23.116], [9.241, 10.212, 16.156], [5.095, 9.118, 15.434], [0.734, 3.196, 21.73], [2.207, 10.192, 23.126], [6.307, 8.441, 23.54], [0.735, 10.193, 21.742], [8.502, 3.249, 19.382], [6.024, 5.02, 17.064], [6.301, 4.944, 23.538], [4.808, 3.048, 17.803], [8.743, 4.952, 23.479], [0.567, 5.0, 18.001], [6.343, 1.44, 17.062], [7.673, 10.207, 17.5], [4.991, -0.12, 17.841], [2.206, 6.688, 23.119], [0.686, 8.353, 18.008], [10.033, 8.438, 19.849], [4.865, 1.445, 22.018], [7.442, 5.028, 18.97], [6.303, 1.451, 23.541], [2.263, 1.228, 19.343], [5.094, 6.702, 17.901], [4.874, 8.439, 22.016], [0.734, 1.692, 17.961], [5.981, 10.195, 21.732], [10.2, 10.282, 18.1], [2.206, 3.192, 23.117], [5.988, 6.69, 21.718], [7.417, 1.595, 19.062], [6.751, 7.893, 13.183], [8.394, 7.014, 14.297], [3.23, 0.716, 12.537], [3.717, 10.267, 16.256], [10.546, 3.312, 14.048], [2.217, 1.248, 16.656], [7.04, 6.399, 16.143], [7.357, 3.247, 13.852], [1.9, 6.555, 18.514], [3.798, 6.827, 12.354], [8.628, 2.869, 15.312], [1.486, 5.616, 13.873], [5.88, 6.733, 11.755], [6.634, 9.874, 13.913], [4.005, 8.995, 11.089], [6.385, 8.337, 16.98], [9.484, 5.259, 15.146], [3.352, 2.973, 16.074], [3.568, 5.33, 13.887], [9.862, 6.671, 17.845]]}, "run_times": ["melt and quench of 2 cells with the learned potential PET-MAD, 64 runs (164 atoms): 2,024 to 5,140 s each on 4 vCPUs (AMD EPYC, Intel Xeon).", "r²SCAN relaxation, 128 runs (164 atoms): 130 to 1,020 s each on 16 vCPUs (AMD EPYC, Intel Xeon).", "HSE06 single point, 4 runs (164 atoms): 425 to 596 s each on 16 vCPUs (AMD EPYC)."]}